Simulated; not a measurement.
{"formula": "MgAl2O4", "space_group": "R3m", "property": "elastic stiffness", "method": {"name": "r²SCAN, from the stresses under strains of about 1% with the atoms relaxed, at 0 K", "program": "dft", "known_error": "In our tests of r²SCAN on semiconductors and insulators without moments, the bulk modulus was typically 6% from the measured one (167 crystals), and the shear modulus 4%, mostly too high (57)."}, "notes": ["The constants are the independent ones, in Voigt's notation, with x along a and y in the plane of a and b.", "The first three moduli are a polycrystal's, as Hill's means of Reuss's and Voigt's bounds, and they give the sound speeds and the Debye temperature. The hydrostatic bulk modulus is a single crystal's, in the limit of zero pressure. The minimum conductivity is Cahill's estimate of what vibrations alone would carry in the same solid fully disordered, at high temperature, and isn't the crystal's.", "An elastically stable crystal can still have unstable vibrations.", "The remaining notes are on the crystal's structure and ground state.", "The gap in r²SCAN is typically 20 to 30% too narrow, by our tests."], "structure": {"cell": {"a": 5.71, "c": 70.061}, "sites": [["Mg", "3a", 0, 0, 0], ["Mg", "3a", 0, 0, 0.0481], ["Mg", "3a", 0, 0, 0.1238], ["Mg", "3a", 0, 0, 0.1991], ["Mg", "3a", 0, 0, 0.2494], ["Mg", "3a", 0, 0, 0.4484], ["Mg", "3a", 0, 0, 0.5994], ["Mg", "3a", 0, 0, 0.6489], ["Mg", "3a", 0, 0, 0.7234], ["Mg", "3a", 0, 0, 0.8493], ["Al", "3a", 0, 0, 0.3243], ["Al", "3a", 0, 0, 0.4001], ["Al", "3a", 0, 0, 0.5247], ["Al", "3a", 0, 0, 0.7995], ["Al", "3a", 0, 0, 0.9245], ["Al", "9b", 0.167, 0.833, 0.5577], ["Al", "9b", 0.1667, 0.8333, 0.9577], ["Al", "9b", 0.1691, 0.8309, 0.1577], ["Al", "9b", 0.1694, 0.8306, 0.3573], ["Al", "9b", 0.1712, 0.8288, 0.7575], ["O", "3a", 0, 0, 0.0762], ["O", "3a", 0, 0, 0.1707], ["O", "3a", 0, 0, 0.2769], ["O", "3a", 0, 0, 0.3741], ["O", "3a", 0, 0, 0.4768], ["O", "3a", 0, 0, 0.5715], ["O", "3a", 0, 0, 0.6761], ["O", "3a", 0, 0, 0.7732], ["O", "3a", 0, 0, 0.8769], ["O", "3a", 0, 0, 0.9717], ["O", "9b", 0.1485, 0.8515, 0.3065], ["O", "9b", 0.1477, 0.8523, 0.5069], ["O", "9b", 0.1487, 0.8513, 0.9066], ["O", "9b", 0.1528, 0.8472, 0.1055], ["O", "9b", 0.1539, 0.8461, 0.7049], ["O", "9b", 0.1698, 0.8302, 0.8091], ["O", "9b", 0.1734, 0.8266, 0.4092], ["O", "9b", 0.1844, 0.8156, 0.2085], ["O", "9b", 0.1849, 0.8151, 0.6084], ["O", "9b", 0.1874, 0.8126, 0.0085]], "relaxed_in": "r²SCAN", "starting_structure": "a calculated one from the Materials Project"}, "values": {"bulk_modulus_GPa": 200, "shear_modulus_GPa": 109, "young_modulus_GPa": 277, "poisson_ratio": 0.27, "elastically_stable": true, "elastic_constants_GPa": {"C11": 379, "C12": 126, "C13": 96.9, "C33": 400, "C44": 94.1, "C14": -41.8}, "density_g_per_cm3": 3.58, "hydrostatic_bulk_modulus_GPa": 200, "bulk_modulus_bounds_GPa": [200, 200], "shear_modulus_bounds_GPa": [99.9, 119], "universal_anisotropy_index": 0.94, "bulk_over_shear_modulus": 1.83, "young_moduli_along_x_y_z_GPa": [293, 293, 363], "linear_compressibilities_along_x_y_z_per_TPa": [1.65, 1.65, 1.7], "longitudinal_sound_speed_km_per_s": 9.82, "transverse_sound_speed_km_per_s": 5.52, "mean_sound_speed_km_per_s": 6.14, "debye_temperature_K": 866, "minimum_lattice_thermal_conductivity_W_per_m_K": 2.6}, "measured": ["Measured on MgAl2O4 (spinel, Fd-3m): Debye temperature 863 K (single crystal, 298 K, from elastic constants, Hill average from single-crystal elastic constants, ultrasonic pulse).", "Measured on MgAl2O4 (spinel, Fd-3m): Debye temperature 887 K (from elastic constants).", "Measured on MgAl2O4 (spinel, Fd-3m): Debye temperature 884 K (from elastic constants).", "Measured on MgAl2O4 (spinel, Fd-3m): Poisson's ratio 0.26 (ceramic, Raytran spinel).", "Measured on MgAl2O4 (spinel, Fd-3m): Poisson's ratio 0.26 (polycrystal, 293 K).", "Measured on MgAl2O4 (spinel, Fd-3m): Poisson's ratio 0.26 (polycrystal).", "Measured on MgAl2O4 (spinel, Fd-3m): Young's modulus 271 GPa (ceramic).", "Measured on MgAl2O4 (Fd-3m): Young's modulus 260 GPa (ceramic).", "Measured on MgAl2O4 (spinel, Fd-3m): Young's modulus 237.9 GPa (ceramic, about 5% porosity, sintered).", "Measured on MgAl2O4 (spinel, Fd-3m): bulk modulus 197.9 GPa (298 K, adiabatic, from single-crystal constants).", "Measured on MgAl2O4 (spinel, Fd-3m): density 3.55 g/cm³ (given as specific gravity).", "Measured on MgAl2O4 (spinel, Fd-3m): density 3.58 g/cm³.", "Measured on MgAl2O4 (Fd-3m): density 3.57 g/cm³.", "Measured on MgAl2O4 (spinel, Fd-3m): longitudinal speed of sound 9.956 km/s (single crystal, 298 K, natural ordered spinel, isotropic average from single-crystal elastic constants, resonant ultrasound).", "Measured on MgAl2O4 (spinel, Fd-3m): longitudinal speed of sound 9700 m/s (average value).", "Measured on MgAl2O4 (spinel, Fd-3m): longitudinal speed of sound 9.93 km/s.", "Measured on MgAl2O4 (cubic, Fd-3m): shear modulus 108.5 GPa.", "Measured on MgAl2O4 (Fd-3m): shear modulus 107.8 GPa (293 K, resonant sphere technique).", "Measured on MgAl2O4 (Fd-3m): shear modulus 106 GPa (294 K, impulse excitation of vibration).", "Measured on MgAl2O4 (spinel, Fd-3m): transverse speed of sound 5.522 km/s (single crystal, 298 K, natural spinel disordered by heat treatment, isotropic average from single-crystal elastic constants, resonant ultrasound).", "Measured on MgAl2O4 (Fd-3m): transverse speed of sound 5.62 km/s (Voigt-Reuss-Hill average of measured elastic constants).", "Measured on MgAl2O4 (spinel, Fd-3m): transverse speed of sound 5.66 km/s."], "ground_state": {"method": "r²SCAN", "program": "dft", "energy_above_hull_meV_per_atom": 16, "magnetic_order": "none"}, "notes_on_the_results": {"notes": ["The remaining notes are on the crystal's structure and ground state.", "The crystal lies 16 meV per atom above another structure of this formula, a measured one (COD 9005807) in space group Fd-3m."]}, "run_times": {"this_property": ["r²SCAN relaxation in a fixed cell for the elastic constants, 5 runs (70 atoms, 25 k-points): from 23 s (2 steps) to 1.8 min (6 steps) on 16 vCPUs (Intel Xeon), summing to 5.6 min."]}}